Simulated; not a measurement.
{"formula": "KLaHg2Cl8", "space_group": "P-1", "property": "Bader charges", "method": {"name": "r²SCAN+rVV10, with Bader's analysis of the density", "program": "our DFT code", "known_error": "In our tests on over 100 crystals, our DFT code's and VASP's mean charges of an element differed by 0.01 e in the median, and by about 0.3 e at most, in perchlorates, where our DFT code's match a calculation with all the electrons."}, "notes": ["Sites are numbered by element in the order of the structure's list, and are given only where an element's atoms differ by 0.05 e or more.", "A Bader charge is not an oxidation state: in a salt it's usually smaller, and in an alloy it also counts how the atoms share the space.", "Our own script averages the atoms' charges, and gives any maximum of the density on a bond between two like atoms of a non-metal or metalloid to those atoms.", "The values leave out spin–orbit coupling.", "The remaining notes are on the crystal's structure and ground state.", "The gap of a halide in r²SCAN+rVV10 is typically 25 to 35% too narrow, by our tests."], "values": {"mean_charges_e": {"K": 0.86, "La": 2.12, "Hg": 0.95, "Cl": -0.61}, "charges_of_unlike_sites_e": {"Cl1": -0.71, "Cl2": -0.7, "Cl3": -0.54, "Cl4": -0.49}, "mean_basin_volumes_Å3": {"K": 21.3, "La": 21.0, "Hg": 22.9, "Cl": 33.1}}, "structure": {"cell": {"a": 6.5, "b": 6.584, "c": 8.681, "alpha": 83.76, "beta": 75.97, "gamma": 89.79}, "sites": [["K", "1a", 0, 0, 0], ["La", "1b", 0, 0, 0.5], ["Hg", "2i", 0.483, 0.49, 0.2334], ["Cl", "2i", 0.2401, 0.8346, 0.6987], ["Cl", "2i", 0.2809, 0.8751, 0.2355], ["Cl", "2i", 0.2482, 0.3713, 0.4863], ["Cl", "2i", 0.2505, 0.3984, 1.0015]], "relaxed_in": "r²SCAN+rVV10", "starting_structure": "a calculated one from the Alexandria database"}, "ground_state": {"method": "r²SCAN+rVV10", "program": "our DFT code", "energy_above_hull_meV_per_atom": 100, "magnetic_order": "none"}, "run_times": {"this_property": ["Our DFT code, r²SCAN+rVV10 single point with Bader charges (12 atoms, 120 k-points): 16 s on 16 vCPUs (Intel Xeon)."]}}